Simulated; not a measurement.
{"formula": "Y4C2PH", "space_group": "Cmcm", "property": "band gap", "method": {"name": "HSE06, without phonons or spin–orbit coupling, but for the values that name the coupling", "program": "dft", "known_error": "In our tests on 27 semiconductors to which it gave under 1 eV, HSE06 missed the measured gap by 0.2 eV on average."}, "notes": ["The change that spin–orbit coupling makes to the gap is from HSE06 made self-consistent with it.", "Coordinates of k are in the reciprocal axes of the conventional cell."], "caution": "Some of these results are doubtful; see the notes after them.", "structure": {"cell": {"a": 3.733, "b": 12.11, "c": 12.514}, "sites": [["Y", "4a", 0, 0, 0], ["Y", "4c", 0, 0.4385, 0.25], ["Y", "8f", 0, 0.2651, 0.6094], ["C", "8f", 0, 0.3658, 0.0602], ["P", "4c", 0, 0.1126, 0.25], ["H", "4c", 0, 0.846, 0.25]], "relaxed_in": "r²SCAN", "starting_structure": "a calculated one from the Alexandria database"}, "values": {"band_gap_eV": 0.25, "gap_type": "direct", "valence_top_at": "zone-boundary point k = (0, 1, 0)", "conduction_bottom_at": "zone-boundary point k = (0, 1, 0)", "least_direct_gap_eV": 0.25, "band_gap_with_spin_orbit_eV": 0.25, "least_direct_gap_with_spin_orbit_eV": 0.25}, "ground_state": {"method": "r²SCAN", "program": "dft", "energy_above_hull_meV_per_atom": 0, "band_gap_eV": 0.0, "magnetic_order": "none"}, "notes_on_the_results": {"notes": ["In so narrow a gap the coupling may have inverted the bands, which this calculation doesn't check.", "The remaining notes are on the crystal's structure and ground state.", "The ground state's bands, in r²SCAN, touch or overlap only slightly, and that functional can close a real gap."]}, "run_times": {"this_property": ["HSE06 single point with band energies, 9 runs (16 atoms): from 21 s (20 k-points, bands at 5 k-points) to 60 s (96 k-points, bands at 4 k-points) on 16 vCPUs (Intel Xeon), summing to 5.5 min.", "r²SCAN+SOC single point with band energies (16 atoms, 96 k-points, with a search for the band edges over many further k-points): 91 s on 16 vCPUs (AMD EPYC).", "HSE06+SOC single point with band energies, 3 runs (16 atoms, 48 k-points): from 3.0 min to 3.2 min (both of those: bands at 4 k-points) on 32 vCPUs (Intel Xeon), summing to 9.4 min.", "Together these used 6.9 vCPU-hours."]}}